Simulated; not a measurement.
{"series": "Permittivity and gap: perovskite SrTiO₃ with n times 1 Al for Ti and 1 Ta for Ti, in the lowest arrangement found, stress-free", "what_changes": "the share", "about": "These values are gathered from the members' own records, and the series may have further members that aren't given here. A pair of members is compared in the methods that have both. The methods disagree on it if two put it in opposite orders, each by more than any stated margin, and it's otherwise too close to tell if one is within that margin. Signs are counted likewise. A percentage is null where the mean size is within the margin. Agreement between methods doesn't show that they're right.", "quantities": [{"quantity": "1000 over the mean static permittivity", "methods_and_checks": [{"for": ["n = 0"], "about": "DFT in VASP at 0 K, in small ordered cells, from structures that the learned potential PET-MAD proposed. Each functional has its own relaxations. A ferroelectric cell's permittivity is that of one frozen domain. So a dopant or strain that makes it more polar can lower it here, and yet raise it at room temperature, by bringing the Curie point nearer. No such permittivity has a check against measurements. Of the checks against measurements that bear on such cells, r²SCAN+rVV10 passed 2 and missed 2, as the members' records say. Undoped SrTiO₃ is slightly ferroelectric here in r²SCAN+rVV10 and PBEsol, but not in the LDA, so a change that undoes this can raise its permittivity. The real crystal isn't polar even when cold, because of its ions' quantum motion, which is left out here."}, {"for": ["n = 1 in 8 formula units, Sr₈Ti₆AlTaO₂₄", "n = 1 in 4 formula units, Sr₄Ti₂AlTaO₁₂"], "about": "DFT in VASP at 0 K, in small ordered cells, from structures that the learned potential PET-MAD proposed. Each functional has its own relaxations. A ferroelectric cell's permittivity is that of one frozen domain. So a dopant or strain that makes it more polar can lower it here, and yet raise it at room temperature, by bringing the Curie point nearer. No such permittivity has a check against measurements. Of the checks against measurements that bear on such cells, r²SCAN+rVV10 passed 2 and missed 3, as the members' records say. It missed the check of changes with doping and alloying. A doped cell is one arrangement in one shape of cell, either of which can decide the sign of a change. Undoped SrTiO₃ is slightly ferroelectric here in r²SCAN+rVV10 and PBEsol, but not in the LDA, so a change that undoes this can raise its permittivity. The real crystal isn't polar even when cold, because of its ions' quantum motion, which is left out here."}], "members": [{"member": "n = 0", "note": "By formal charges, its ions' shifts give a polarisation in µC/cm² of 8.6 in r²SCAN+rVV10, 13.5 in PBEsol and 0 in the LDA. Its own record lists a doubt.", "r²SCAN+rVV10": 1.5, "PBEsol": 3.1, "LDA": 1.5}, {"member": "n = 1 in 8 formula units, Sr₈Ti₆AlTaO₂₄", "note": "As the cell repeats, its added Ta and Al atoms form endless rows of sites under 4 Å apart. By formal charges, its ions' shifts give a polarisation in µC/cm² of 4.8 in r²SCAN+rVV10, 5.9 in PBEsol and 3.5 in the LDA. Its own record lists a doubt.", "r²SCAN+rVV10": 5.6, "LDA": 6.4}, {"member": "n = 1 in 4 formula units, Sr₄Ti₂AlTaO₁₂", "note": "As the cell repeats, its added Ta and Al atoms form endless rows of sites under 4 Å apart. Its own record lists a doubt.", "r²SCAN+rVV10": 10.1, "PBEsol": 7.4, "LDA": 14.2}]}, {"quantity": "the permittivity between fields of ±1 MV/cm along the most polarisable axis", "methods_and_checks": [{"for": ["n = 0"], "about": "DFT in VASP at 0 K, in small ordered cells, from structures that the learned potential PET-MAD proposed. Each functional has its own relaxations. Of the checks against measurements that bear on such cells, r²SCAN+rVV10 passed none and missed 1, as the members' records say."}, {"for": ["n = 1 in 8 formula units, Sr₈Ti₆AlTaO₂₄", "n = 1 in 4 formula units, Sr₄Ti₂AlTaO₁₂"], "about": "DFT in VASP at 0 K, in small ordered cells, from structures that the learned potential PET-MAD proposed. Each functional has its own relaxations. Of the checks against measurements that bear on such cells, r²SCAN+rVV10 passed none and missed 1, as the members' records say. A doped cell is one arrangement in one shape of cell, either of which can decide the sign of a change."}], "members": [{"member": "n = 0", "note": "The field switches it in r²SCAN+rVV10 and PBEsol. Its own record lists a doubt.", "r²SCAN+rVV10": 239.0, "PBEsol": 267.0, "LDA": 195.0}, {"member": "n = 1 in 8 formula units, Sr₈Ti₆AlTaO₂₄", "note": "As the cell repeats, its added Ta and Al atoms form endless rows of sites under 4 Å apart. Its own record lists a doubt.", "r²SCAN+rVV10": 147.0, "LDA": 126.0}, {"member": "n = 1 in 4 formula units, Sr₄Ti₂AlTaO₁₂", "note": "As the cell repeats, its added Ta and Al atoms form endless rows of sites under 4 Å apart. Its own record lists a doubt.", "r²SCAN+rVV10": 99.6, "PBEsol": 109.0, "LDA": 80.6}]}, {"quantity": "the gap, in eV", "methods_and_checks": [{"for": ["n = 0"], "about": "DFT in VASP at 0 K, in small ordered cells, from structures that the learned potential PET-MAD proposed. Each functional has its own relaxations, but for the hybrids and any G₀W₀, which are on the r²SCAN+rVV10 structures. Of the checks against measurements that bear on such cells, HSE06 passed 1 and missed none, as the members' records say."}, {"for": ["n = 1 in 8 formula units, Sr₈Ti₆AlTaO₂₄", "n = 1 in 4 formula units, Sr₄Ti₂AlTaO₁₂"], "about": "DFT in VASP at 0 K, in small ordered cells, from structures that the learned potential PET-MAD proposed. Each functional has its own relaxations, but for the hybrids and any G₀W₀, which are on the r²SCAN+rVV10 structures. Of the checks against measurements that bear on such cells, HSE06 passed 1 and missed none, as the members' records say. A doped cell is one arrangement in one shape of cell, either of which can decide the sign of a change."}], "members": [{"member": "n = 0", "note": "Its own record lists a doubt.", "r²SCAN+rVV10": 2.38, "PBEsol": 2.12, "LDA": 1.98, "HSE06": 3.49, "dielectric-dependent hybrid": 3.42}, {"member": "n = 1 in 8 formula units, Sr₈Ti₆AlTaO₂₄", "note": "As the cell repeats, its added Ta and Al atoms form endless rows of sites under 4 Å apart. Its own record lists a doubt.", "r²SCAN+rVV10": 2.3, "PBEsol": 1.96, "LDA": 1.91, "HSE06": 3.42, "dielectric-dependent hybrid": 3.48}, {"member": "n = 1 in 4 formula units, Sr₄Ti₂AlTaO₁₂", "note": "As the cell repeats, its added Ta and Al atoms form endless rows of sites under 4 Å apart. Its own record lists a doubt.", "r²SCAN+rVV10": 2.16, "PBEsol": 1.82, "LDA": 1.85, "HSE06": 3.26, "dielectric-dependent hybrid": 3.46}], "agreement": {"margin": 0.02, "all methods": {"on_each_member's_sign": {"agree": 3, "disagree": 0}, "on_each_pair's_order": {"agree": 0, "disagree": 2, "too_close_to_tell": 1}}, "PBEsol against r²SCAN+rVV10": {"on_each_member's_sign": {"agree": 3, "disagree": 0}, "on_each_pair's_order": {"agree": 3, "disagree": 0}, "mean_difference": -0.313, "mean_absolute_difference_as_percent_of_the_mean_size": 13.7, "mean_absolute_difference_in_changes_between_members_as_percent_of_their_mean_size": 36.4}, "LDA against r²SCAN+rVV10": {"on_each_member's_sign": {"agree": 3, "disagree": 0}, "on_each_pair's_order": {"agree": 3, "disagree": 0}, "mean_difference": -0.367, "mean_absolute_difference_as_percent_of_the_mean_size": 16.1, "mean_absolute_difference_in_changes_between_members_as_percent_of_their_mean_size": 40.9}, "HSE06 against r²SCAN+rVV10": {"on_each_member's_sign": {"agree": 3, "disagree": 0}, "on_each_pair's_order": {"agree": 3, "disagree": 0}, "mean_difference": 1.11, "mean_absolute_difference_as_percent_of_the_mean_size": 48.7, "mean_absolute_difference_in_changes_between_members_as_percent_of_their_mean_size": 9.1}, "dielectric-dependent hybrid against r²SCAN+rVV10": {"on_each_member's_sign": {"agree": 3, "disagree": 0}, "on_each_pair's_order": {"agree": 0, "disagree": 2, "too_close_to_tell": 1}, "mean_difference": 1.17, "mean_absolute_difference_as_percent_of_the_mean_size": 51.5, "mean_absolute_difference_in_changes_between_members_as_percent_of_their_mean_size": 118.2}}}]}